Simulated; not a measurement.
{"property": "binding of a point defect to a dislocation", "host": "BAs", "host_structure": "zinc-blende", "dislocation": "90° Shockley partial", "burgers_vector": "1/6⟨112⟩, 1.95 Å long", "line": "⟨110⟩", "glide_plane": "{111}", "core": "As core", "form": "glide set, with the double-period reconstruction", "defect": "B in place of As", "series": ["Substitutes for As, and its vacancy, at the 90° Shockley partial (As core; double period) in BAs, by defect", "B in place of As at the dislocations of BAs, by dislocation"], "definition": "The defect's energy in the perfect crystal less that at its best place found at the core, each over the same cell without it, so that a positive value means attraction. The defect is defined by the atoms added and removed, and may take any shape. The main value has the Fermi level 15% of the way up each method's own gap, which is about as near to the middle as the clean cores stay neutral in both r²SCAN and HSE06, and on each side the charge that HSE06 makes stable there, among those found. The cores' own bands keep their filling.", "cell": "A periodic cell of 576 atoms, 13.5 Å long along the line, has two straight dislocations of opposite sign, joined by a ribbon of intrinsic stacking fault. Each lies 17 Å from the nearest other, and the cell was strained to cancel its mean stress, except along the line. The two cores are chemically unlike, and can carry opposite charges, which shifts each one's electrostatic potential. One dislocation takes the defect.", "method": "Plane-wave PAW DFT in our DFT code, at 0 K, with no vibrations or spin–orbit coupling. Every run has a cutoff of 330 eV (the middle of its fade, and below the program's default for many elements), with our DFT code's larger frozen core for As, and Gaussian smearing of 0.01 eV. r²SCAN relaxed the structures, at its own lattice. The values in HSE06 and a dielectric-dependent r²SCAN hybrid (10.7% exact exchange, which is 1/ε∞ in r²SCAN) are single points on those. Each supercell's energy follows our DFT code's search for lower electronic states, magnetic ones included. The reference is a perfect supercell of 576 atoms with the same length along the line. Forces are under 0.02 eV/Å, at the k-point (¼, ¼, ¼). Charged cells have Kumagai and Oba's correction, with r²SCAN's static permittivity (a mean of 9.4), and the two cells are aligned by the potential at the atoms farthest from the cores. A charge counts only where our own test finds its carriers bound to the defect, and not spread through the cell or along a core. A carrier that only a hybrid's own relaxation would trap is missed.", "search": "At the core the learned potential PET-MAD made 64 relaxations, from unlike sites and from random leaps. At each charge of the main search another learned potential relaxed 42 starts. DFT relaxed 15 structures: the lowest of those and some sites picked for their strain or bonding, and at other charges its own lowest and some with a bond opened. The perfect crystal was searched likewise, with 10 in DFT.", "known_errors": "This kind of calculation missed its small check against measurements. In Si, r²SCAN binds neutral O 44% and neutral B 90% more strongly than measured, and neutral Au 53% more weakly, though measurements average over sites. A weaker check of sites, mostly against images of nitride alloys, passed with 9 of 10: in eight cases in GaN, AlN and diamond (four from one experiment) r²SCAN puts the solute on the observed side of the core, as its size alone would, and in GaN it picks the dislocation that gathers more Al, but not the one that gathers more Mg. Binding energies in other hosts, and the charge levels, are unchecked. In 15 repeats, a cell with 1.8 times the atoms changed r²SCAN's binding by 0.025 eV (3%) on average, and by up to 0.08 eV (20%) for a charged dopant in GaAs. In 5, a longer line changed it by 0.016 eV (1%) on average. In 29 random cases, two searches from different seeds, one twice as wide and neither with exchanges of atoms, gave main values within 0.05 eV in 25. For a vacancy and an interstitial in SiC they differed by 0.6 and 0.7 eV (19 and 66%). In 6 cases the energy at some charge differed by over 0.1 eV, so the other charges and the levels are less sure. On 67 bindings in 14 semiconductors, r²SCAN in VASP differed by 0.024 eV (2%) on average, and at most by 0.18 eV (43%), for Cu in InP. That leaves out five in which VASP ended in another spin state, and those in which it gave no value. In 58 tests of r²SCAN, PBEsol and RPBE on small cells, these settings gave forces within 0.5% of those at 600 eV with the default cores.", "doubts": ["A charged defect's binding here includes the electrostatic potential of a charged line, which depends on the distance to the other core, and in a real crystal on its screening."], "charge": {"at_the_core": -2, "in_the_perfect_crystal": -1}, "binding_energy_eV": {"r²SCAN": 2.03, "HSE06": 2.1, "dielectric-dependent r²SCAN hybrid": 2.06}, "agreement": "All find attraction. They span 0.07 eV, or 3% of their mean size.", "by_charge": {"+2": {"r²SCAN at the core": "not calculated", "r²SCAN in the perfect crystal": "leaves holes in a band"}, "0": {"r²SCAN at the core": "leaves holes in a band", "r²SCAN in the perfect crystal": "4 B at 1.78–1.96 Å, 0.0 μB"}, "−1": {"r²SCAN at the core": "leaves holes in a band", "r²SCAN in the perfect crystal": "4 B at 1.79–1.91 Å, 1.0 μB"}, "−2": {"r²SCAN at the core": "3 B + 1 As at 1.74–2.53 Å, 0.0 μB", "r²SCAN in the perfect crystal": "4 B at 1.81 Å, 0.0 μB", "binding_eV": {"r²SCAN": 2.16, "HSE06": 2.29}}, "−3": {"r²SCAN at the core": "3 B + 1 As at 1.74–2.62 Å, 1.0 μB, but not stable while the clean core is neutral, so the core itself may hold these carriers", "r²SCAN in the perfect crystal": "not calculated"}}, "charge_levels": {"about": "Transitions between the charges that count, in eV above the perfect crystal's valence edge, so with no shallow, hydrogen-like ones. HSE06 has only the charges that r²SCAN makes stable, or nearly so, in or near its gap, at the core or in the crystal. The core's are given only within the window in which the clean core stays neutral, as judged by the clean array's bands and by opening a bond to trap two carriers. Here it's narrowed by a deeper trap, which separate runs found by relaxing a guest's charged form without the guest.", "r²SCAN": {"crystal's_gap": 1.4, "in_the_perfect_crystal": {"0/−1": 0.14, "−1/−2": 0.35}, "window": [0.11, 0.23], "at_the_core": "none found", "binding_eV_with_the_Fermi_level_at_the_window's_ends": [1.89, 2.05]}, "HSE06": {"crystal's_gap": 1.84, "in_the_perfect_crystal": {"0/−1": 0.17, "−1/−2": 0.46}, "window": [0.13, 0.6], "at_the_core": "none found", "binding_eV_with_the_Fermi_level_at_the_window's_ends": [1.91, 2.29]}}, "structures_in_r²SCAN": {"about": "Of the main states. Atoms are given in Å from the guest, with z along the line, and at the core y normal to {111}. The crystal's nearest neighbours are 2.07 Å apart. A Löwdin charge depends on its basis, and suits only a comparison of the two places.", "clean_core": {"period_ang": 6.77, "in_6.77_ang_of_line": {"rings_of_3_4_5_or_7_atoms": {"5": 4, "7": 8}, "atoms_without_their_four_usual_neighbours": {"As bonded to 1 As and 3 B": 4}}, "shortest_and_longest_bonds_ang": {"B–As": [2.02, 2.24], "As–As": [2.54, 2.55]}, "least_and_greatest_bond_angle_deg": [94, 134]}, "at_the_core": {"ang_from_the_core's_middle": 1.1, "side": "the extra half-plane's (compressed)", "clean_site's_Voronoi_volume_percent_over_the_crystal's": 9.6, "clean_site's_neighbours": {"As": 1, "B": 3}, "electron's_potential_energy_at_the_clean_site_over_the_far_atoms'_eV": -0.85, "nearest_atoms": "3 B + 1 As at 1.74–2.53 Å", "ang_off_its_site": 0.13, "host_atoms_that_moved_over_0.3_bonds": 0, "Lowdin_charge_e": -0.23, "moment_added_to_the_cell_muB": 0.0, "charge_correction_eV": 0.34, "atoms": ["B 0.00 0.00 0.00", "B -0.78 0.80 1.34", "B -0.19 -1.74 -0.23", "B 0.35 0.82 -1.56", "As 2.22 0.11 1.20", "As 0.68 -2.61 1.41", "As 2.32 0.21 -2.00", "As -2.81 0.22 1.30", "As -0.34 2.88 1.39", "As -0.57 0.05 -3.25", "As 0.68 -2.61 -1.92", "As -2.09 -2.54 -0.32", "As -0.55 0.04 3.37", "B 3.28 0.92 -0.36", "B 2.58 -1.91 1.36", "As -0.13 2.91 -1.92", "As -2.87 0.06 -2.19", "B -0.27 -1.96 3.15"]}, "in_the_perfect_crystal": {"nearest_atoms": "4 B at 1.79–1.91 Å", "ang_off_its_site": 0.06, "host_atoms_that_moved_over_0.3_bonds": 0, "Lowdin_charge_e": -0.31, "moment_added_to_the_cell_muB": 1.0, "guest's_Hirshfeld_moment_muB": 0.08, "charge_correction_eV": 0.11, "atoms": ["B 0.00 0.00 0.00", "B 1.71 0.54 0.00", "B -0.86 0.53 -1.49", "B -0.87 0.52 1.50", "B -0.01 -1.91 0.01", "As -0.96 2.65 -1.66", "As -0.96 2.64 1.67", "As 1.92 2.65 0.00", "As 2.87 -0.05 -1.65", "As 2.87 -0.05 1.66", "As -2.88 -0.06 -1.66", "As -0.01 -0.05 -3.33", "As -2.88 -0.06 1.67", "As -0.01 -0.05 3.33", "As 0.95 -2.76 -1.65", "As 0.95 -2.76 1.66", "As -1.92 -2.77 0.01"]}}, "run_times": ["r²SCAN relaxation of the host alone in the dipole's cell, with a search for lower electronic states, in our DFT code (576 atoms): 20 s on one H100.", "a search of a defect's sites and shapes, with the learned potential PET-MAD, 2 runs (576 atoms): 296 to 338 s each on 16 vCPUs (AMD EPYC 9755).", "r²SCAN relaxation of the defect in the dipole's cell, with a search for lower electronic states, in our DFT code, 15 runs (576 atoms): 20 to 40 s each on one H100.", "relaxations with a learned potential, and not DFT, 9 runs (576 atoms): 4 to 7 s each on one shared H100.", "HSE06 single point of the defect in the dipole's cell, with a search for lower electronic states, in our DFT code, 2 runs (576 atoms): 34 to 38 s each on one H100.", "HSE06 single point of the host alone in the dipole's cell, with a search for lower electronic states, in our DFT code (576 atoms): 34 s on one H100.", "r²SCAN relaxation of carriers that the clean core traps, in the dipole's cell, with a search for lower electronic states, in our DFT code, 2 runs (576 atoms): 22 s each on one H100.", "HSE06 single point of carriers that the clean core traps, in the dipole's cell, with a search for lower electronic states, in our DFT code (576 atoms): 34 s on one H100.", "dielectric-dependent r²SCAN hybrid single point of the defect in the dipole's cell, with a search for lower electronic states, in our DFT code (576 atoms): 44 s on one H100.", "dielectric-dependent r²SCAN hybrid single point of the host alone in the dipole's cell, with a search for lower electronic states, in our DFT code (576 atoms): 42 s on one H100.", "r²SCAN relaxation of the host alone in the perfect supercell, with a search for lower electronic states, in our DFT code (576 atoms): 20 s on one H100.", "r²SCAN relaxation of the defect in the perfect supercell, with a search for lower electronic states, in our DFT code, 10 runs (576 atoms): 21 to 43 s each on one H100.", "HSE06 single point of the defect in the perfect supercell, with a search for lower electronic states, in our DFT code, 3 runs (576 atoms): 41 to 52 s each on one H100.", "HSE06 single point of the host alone in the perfect supercell, with a search for lower electronic states, in our DFT code (576 atoms): 38 s on one H100.", "dielectric-dependent r²SCAN hybrid single point of the defect in the perfect supercell, with a search for lower electronic states, in our DFT code (576 atoms): 53 s on one H100.", "dielectric-dependent r²SCAN hybrid single point of the host alone in the perfect supercell, with a search for lower electronic states, in our DFT code (576 atoms): 47 s on one H100."]}